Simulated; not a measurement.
{"material": "amorphous Si₈₉Ca₁₁ oxynitride with 27% N", "family": "silicate glasses and oxynitrides", "design": {"base": "Si", "second": "Ca", "second_percent": 11, "third": null, "third_percent": 0, "fourth": null, "fourth_percent": 0, "nitrogen": 27}, "nominal_atomic_percent": {"Ca": 4.13, "N": 16.87, "O": 45.61, "Si": 33.39}, "method": "The learned potential PET-MAD-S 1.6 cooled 6 melts of about 99 atoms (starting temperature 3900 to 4400 K) at 86 to 97 K/ps, with its pressure corrected to DFT's, to 45% of their starting temperature, and then to 300 K in a few ps. r²SCAN+rVV10 then relaxed each glass's atoms and volume at 0 K. Springs kept the hot anions from pairing. So fast a quench leaves more disorder than a real glass has, and the composition may really crystallise or unmix. VASP then calculated the cells in r²SCAN+rVV10 at one k-point, without spin. A cell counts as relaxed if no force is over 0.15 eV/Å. A learned potential proposes how the ions follow a strain or a field, and directions in which it slides are pinned. That can leave one cell's modulus a fifth too high. The moduli are Voigt's averages, an upper bound. Neighbours are counted within 1.32 times the cation's usual distance to its three nearest anions, and their means are over the cations. The mean bond length averages each kind of bond's median. The formation energy is from the elements' crystals and molecules, whose runs had their own cutoff and k-meshes, with no correction. The electrons' responses are plain r²SCAN's. The spectrum is of independent electrons on a finer mesh, with the empty bands raised by HSE06's shift. Tauc's line is fitted where α is 30,000 to 200,000 per cm, and no gap is given where it ends well below the cells' lowest transitions. The index is at 633 nm, from ε∞ in a finite field, with that spectrum's dispersion.", "check_against_measurements": {"summary": "Against measurements on dense films and bulk glasses of oxides and oxynitrides, this method's mean error, and its root-mean-square error in a change, were: density 1% low and 5% (45 cases); Young's modulus 18% low and 21% (29 cases); index 1% high and 3% (34 cases); dielectric constant κ 3% low and 37% (76 cases); Tauc gap 13% low and 23% (31 cases, and 1 with no value). Over amorphous materials of all sorts, they were 1% high and 2% for 50 bond lengths, and 1% high and 13% for 53 coordination numbers. No formation energy or thermal conductivity was compared.", "properties": {"density": {"bar": "met", "least_change_taken_as_resolved": "12%"}, "Young's modulus": {"bar": "missed, with an error in a change of 21% (23% among films), against a bar of 11% and 64% for predicting no change", "least_change_taken_as_resolved": "26%"}, "refractive index": {"bar": "missed, with an error in a change of 4.1% among films, against a bar of 3.5% and 19% for predicting no change", "least_change_taken_as_resolved": "7%"}, "dielectric constant κ": {"bar": "missed, with an error in a change of 37% (45% among films), against a bar of 15% and 90% for predicting no change", "least_change_taken_as_resolved": "45%"}, "Tauc gap": {"bar": "missed, with an error in a change of 23%, against a bar of 9% and 39% for predicting no change", "least_change_taken_as_resolved": "26%"}, "mean bond length": {"bar": "missed, with an error in a change of 2.7% among films, against a bar of 2% and 22% for predicting no change", "least_change_taken_as_resolved": "4%"}, "mean coordination number": {"bar": "missed, with an error in a change of 13% (15% among films), against a bar of 10% and 69% for predicting no change", "least_change_taken_as_resolved": "17%"}}}, "density_g_per_cm3": {"mean": 2.574, "standard_error": 0.042, "cells": 6}, "youngs_modulus_gpa": {"mean": 103.446, "standard_error": 5.295, "cells": 6}, "refractive_index": {"mean": 1.644, "standard_error": 0.015, "cells": 4}, "static_dielectric_constant": {"mean": 5.94, "standard_error": 0.208, "cells": 4}, "tauc_gap_ev": {"mean": 5.623, "standard_error": 0.198, "cells": 4}, "mean_coordination": {"mean": 4.185, "standard_error": 0.036, "cells": 6}, "mean_bond_length_angstrom": {"mean": 1.785, "standard_error": 0.011, "cells": 6}, "formation_energy_ev_per_atom": {"mean": -2.432, "standard_error": 0.008, "cells": 6}, "reuss_lower_bound_on_youngs_modulus_gpa": 96.721, "neighbours": {"Ca": {"N": {"number": 1.917, "median_distance_angstrom": 2.466}, "O": {"number": 3.875, "median_distance_angstrom": 2.494}}, "N": {"Ca": {"number": 0.46, "median_distance_angstrom": 2.466}, "Si": {"number": 2.67, "median_distance_angstrom": 1.721}}, "O": {"Ca": {"number": 0.344, "median_distance_angstrom": 2.494}, "Si": {"number": 1.937, "median_distance_angstrom": 1.632}}, "Si": {"N": {"number": 1.348, "median_distance_angstrom": 1.721}, "O": {"number": 2.641, "median_distance_angstrom": 1.632}}}, "spectrum": {"note": "Near and below the gap it includes the defect states that so fast a quench leaves.", "photon_energy_ev": [4.6, 5.1, 5.6, 6.1, 6.6, 7.1, 7.6, 8.1, 8.6], "epsilon_2": [0.008, 0.016, 0.079, 0.094, 0.209, 0.366, 0.575, 0.936, 1.382]}, "notes_on_the_results": {"remarks": ["HSE06's highest filled and lowest empty levels at Γ, which may be a defect's, lie 4.40, 4.80, 5.02, 4.29 eV apart in the cells. It puts the six levels on each side of the gap 1.04 eV further apart, on average, than r²SCAN does.", "Tauc's line is fitted to the cells' mean r²SCAN spectrum of independent electrons, raised by that much, where α is 30,000 to 200,000 cm⁻¹. α first reaches 10,000 cm⁻¹ at 5.55 eV and 100,000 cm⁻¹ at 7.50 eV.", "The cells' own indices are 1.623, 1.683, 1.617, 1.652, and those cells' mean density is 2.577 g/cm³."]}, "run_times": ["melt and quench on the learned potential PET-MAD-S 1.6 (with VASP's single points, to correct its pressure), 6 runs (96 to 104 atoms): 7,236 to 8,113 s each on 4 vCPUs (AMD EPYC, Intel Xeon).", "r²SCAN+rVV10 relaxation in VASP, 6 runs (96 to 104 atoms): 320 to 1,193 s each on 16 vCPUs (AMD EPYC).", "r²SCAN response to a field in VASP, 4 runs (96 to 104 atoms): 789 to 2,522 s each on 16 vCPUs (AMD EPYC, Intel Xeon).", "r²SCAN+rVV10 force constants in VASP, 4 runs (96 to 104 atoms): 401 to 756 s each on 16 vCPUs (AMD EPYC, Intel Xeon).", "r²SCAN+rVV10 elastic constants in VASP, 6 runs (96 to 104 atoms): 654 to 1,372 s each on 16 vCPUs (AMD EPYC, Intel Xeon).", "HSE06 levels in VASP, 4 runs (96 to 104 atoms): 155 to 195 s each on 16 vCPUs (AMD EPYC).", "r²SCAN optical spectrum in VASP, 4 runs (96 to 104 atoms): 315 to 779 s each on 16 vCPUs (AMD EPYC, Intel Xeon).", "r²SCAN response to a field in VASP (again, by damped steps, as the Born charges had missed their sum rule) (104 atoms): 3,245 s on 16 vCPUs (AMD EPYC)."]}